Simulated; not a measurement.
{"formula": "AgAl5Te8", "space_group": "F-43m", "property": "effective masses", "method": {"name": "r²SCAN+rVV10 without spin–orbit coupling or phonons, as the bare bands' conductivity masses, averaged over each edge's carriers at 300 K", "program": "The DFT code and BoltzTraP2 26.3.1", "known_error": "In our tests against HSE06 with spin–orbit coupling, r²SCAN's mean masses were 8% off for the electrons of 12 semiconductors and 13% off for the holes of nine, which were mostly too light."}, "notes": ["The distance to the next band is the least at one k-point, among the states within 0.1 eV of the edge.", "A density-of-states mass gives the effective density of states at 300 K, and can lie under the conductivity mass where a band isn't parabolic.", "Spin–orbit coupling on its heavy atoms can change the masses markedly.", "Coordinates of k are in the reciprocal axes of the conventional cell.", "The remaining notes are on the crystal's structure and ground state.", "r²SCAN+rVV10 puts Cu's and Ag's filled d levels too high, so such a compound's gap is typically 0.6 to 1.1 eV too narrow, and can close."], "caution": "The crystal's structure or ground state is in some doubt; see the notes after the results.", "values": {"electron_mass_mₑ": 0.11, "electron_density_of_states_mass_mₑ": 0.1, "effective_density_of_conduction_states_at_300_K_per_cm3": 8e+17, "conduction_bottom_at": "Γ", "distance_to_the_next_conduction_band_eV": 0.27, "hole_mass_mₑ": 0.55, "hole_density_of_states_mass_mₑ": 3.6, "effective_density_of_valence_states_at_300_K_per_cm3": 1.7e+20, "valence_top_at": "near k = (0.49, 0.49, 0)", "distance_to_the_next_valence_band_eV": 0.04}, "structure": {"cell": {"a": 11.607}, "sites": [["Ag", "4a", 0, 0, 0], ["Al", "4c", 0.25, 0.25, 0.25], ["Al", "16e", 0.6318, 0.6318, 0.6318], ["Te", "16e", 0.3837, 0.3837, 0.3837], ["Te", "16e", 0.8661, 0.8661, 0.8661]], "relaxed_in": "r²SCAN+rVV10", "starting_structure": "a calculated one from the Alexandria database"}, "ground_state": {"method": "r²SCAN+rVV10", "program": "dft", "energy_above_hull_meV_per_atom": 68, "magnetic_order": "none"}, "notes_on_the_results": {"notes": ["The remaining notes are on the crystal's structure and ground state.", "Another structure of this formula, one built by analogy with a form of AgIn₅Te₈, in space group C2, lies 66 meV per atom below the crystal."]}, "run_times": {"this_property": ["r²SCAN+rVV10 single point with band energies, 2 runs (14 atoms, 4×4×4 k-mesh): 19 s (bands at 1 k-point) and 26 s (bands at 10 k-points) on 4 vCPUs (Intel Xeon).", "r²SCAN+rVV10 single point with band energies, 5 runs (14 atoms, 4×4×4 k-mesh): from 23 s (bands at 65 k-points) to 63 s (bands at 320 k-points) on 16 vCPUs (Intel Xeon), summing to 3.4 min.", "BoltzTraP2, band interpolation and Boltzmann transport (14 atoms, 7 bands, 501 irreducible k-points): 6 s on 4 vCPUs (Intel Xeon).", "Together these used 57 vCPU-minutes."]}}